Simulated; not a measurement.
{"material": "amorphous SiO₂/largely crystalline HfO₂ with an oxide layer of 75% Sr and 25% Ho", "family": "dipole layers between amorphous silica and largely crystalline hafnia", "design": {"dopant": "Sr", "codopant": "Ho", "share": 25}, "added_cations_1e14_per_cm2": {"Ho": 1.81, "Sr": 5.44}, "method": "Learned potentials made this structure. NEP89 quenched the two films, and PET-MAD relaxed them, and then, with every mass set to 25 u, melted the middle of the stack at 5000 K, held it at 3200 K for 4.5 ps, cooled it to 1400 K in 9 ps and then to 100 K, and relaxed it. r²SCAN in our DFT code at 500 eV (PAW, Γ point, dipole correction) then relaxed it for up to 12 steps, towards 0.12 eV/Å. Atoms tagged 0 stayed where the potentials put them, and those tagged 2 moved as one body. The undoped stacks' and crystalline oxides' values were calculated beforehand in our DFT code, with the same PAW files. A threshold shift is the vacuum step of a blank, which is the same stack with a layer of HfO₂, less this stack's. The learned potential is poor for open 4f shells, so it melted Y in place of Ho, and only the DFT relaxation tells the two apart. There Ho is trivalent, with its 4f electrons held in the core, so their levels are left out of the gap.", "check_against_measurements": "This method missed its check: for six elements, differences between mean shifts were 0.32 V off, where 0.25 was allowed and predicting no change gives 0.44. That supports a large change's direction, and not its size. The other quantities are unchecked. No measured shift was compared for Ho. Measured with Sr alone, in other stacks: the most negative of five caps of unknown dose (Kirsch et al., Applied Physics Letters, 2008), whose shifts were 0.25 to 0.6 V in size (Sivasubramani et al., VLSI Symposium 2007).", "limits": "There is no silicon channel, gate metal or fixed charge, and the layer was put at the interface by hand. The potentials have no explicit long-range electrostatics. PET-MAD's energies favour large dipoles more than r²SCAN's do, so it probably exaggerates differences between layers. The slab's free faces can set its gap. The melt's height is fixed by an assumed volume for each oxide, which the added thickness mostly repeats.", "note": "This is one small glass. Its step scatters from glass to glass by 0.6 to 1.2 V, depending on the layer, so only the mean of many is a prediction. A state's shares are as our DFT code divides it among the atoms, and another division would give other shares.", "caution": "Some of these results are doubtful; see the notes after them.", "zero_of_the_shifts": "The blank only adds HfO₂ to HfO₂, which should shift nothing, yet its vacuum step lies 0.26 ± 0.05 V from that of the stack with no layer, for an unknown cause. So the zero of these shifts is unsure by about that much, and those from the blank were mostly more negative than the measured ones.", "threshold_shift_of_all_cells_V": {"mean": -0.954, "standard_error": 0.081, "cells": 128, "mean_from_the_stack_with_no_layer": -0.689}, "r2SCAN": {"vacuum_step_hafnia_less_silica_eV": -0.399, "slab_gap_eV": 4.3, "highest_filled_state_shares": {"Si": 0.0, "O": 0.95, "Hf": 0.05, "Ho": 0.0, "Sr": 0.0}, "lowest_empty_state_shares": {"Si": 0.1, "O": 0.66, "Hf": 0.07, "Ho": 0.02, "Sr": 0.15}, "threshold_shift_V": -1.074, "largest_force_left_eV_per_angstrom": 0.076, "dopants": {"Ho": {"effective_coordination_number": 5.15, "oxygen_bond_angstrom": 2.271, "share_of_its_oxygens_on_Si": 0.2, "share_of_its_oxygens_on_Hf": 0.9}, "Sr": {"effective_coordination_number": 4.79, "oxygen_bond_angstrom": 2.487, "share_of_its_oxygens_on_Si": 0.37, "share_of_its_oxygens_on_Hf": 0.58}}, "Si_O_Si_bridges": 43, "oxygens_on_one_Si": 10, "O_O_bonds": 0}, "structure_from_the_learned_potentials": {"cell_angstrom": [10.5, 10.5, 29.0], "elements": "Si Si O O O O O Si O O Si O O O Si O O O Si O O Si Si O O O O Si O O O O Si O Si O Si O Si O O O O O Si O Si Si Si O O Si Si O O O O O O Si O O O O O Si O Si Si O Si O O O O Hf O Hf Hf Hf O O O O O O Hf Hf Hf O O O Hf Hf Hf O O O O O Hf O O O O Hf Hf O O Hf O Hf O O O Hf Hf O O O Hf Hf O O Hf O Hf Hf O Hf O Hf O O O O O O O O O O O O O O O O Ho Sr O Sr O O O Ho Sr Sr Sr Sr O", "tags": "00011101010000001100100100011011000111101101111110000000010110110001011022212212211211211212211211212222111122221212121212111122212211111111222211111111111111111", "positions_angstrom": [[7.484, 8.54, 6.227], [7.099, 0.85, 6.216], [1.597, 6.34, 5.884], [4.402, 1.813, 10.152], [4.881, 6.684, 10.896], [8.424, 9.898, 11.775], [4.735, 9.194, 8.893], [1.495, 7.941, 11.018], [6.748, 2.186, 5.349], [0.216, 0.574, 11.06], [2.865, 2.581, 6.352], [6.34, 3.605, 7.46], [8.898, 7.745, 6.274], [1.711, 3.65, 5.915], [1.023, 4.974, 6.526], [5.766, 0.5, 7.115], [3.24, 5.459, 12.619], [8.029, 4.465, 11.957], [5.43, 6.338, 5.99], [4.28, 2.982, 5.712], [5.333, 0.185, 12.134], [6.027, 9.98, 8.366], [9.657, 0.68, 8.046], [10.042, 2.935, 11.492], [5.428, 6.012, 7.606], [2.886, 7.628, 7.841], [1.308, 4.886, 8.128], [4.241, 5.315, 11.303], [1.61, 6.51, 10.26], [9.919, 5.189, 6.334], [6.508, 0.247, 9.707], [10.237, 5.257, 12.92], [6.574, 5.019, 8.242], [10.076, 2.051, 8.84], [5.82, 3.424, 5.919], [1.828, 2.496, 10.237], [5.685, 1.081, 10.859], [4.126, 7.732, 13.822], [2.843, 6.827, 13.475], [6.456, 7.503, 5.561], [6.776, 2.272, 11.297], [9.969, 5.122, 10.176], [7.07, 8.876, 7.775], [1.896, 7.821, 12.564], [6.712, 3.893, 11.222], [6.607, 4.588, 9.782], [9.631, 4.512, 11.64], [8.454, 7.846, 15.285], [9.644, 9.847, 10.758], [3.097, 2.569, 7.951], [2.08, 8.963, 5.755], [1.762, 10.338, 6.586], [2.645, 7.499, 6.237], [8.332, 1.097, 7.235], [2.472, 10.2, 8.029], [7.482, 9.965, 5.415], [10.321, 6.966, 8.285], [2.544, 8.905, 10.255], [4.007, 6.961, 5.547], [0.574, 5.855, 9.223], [7.287, 7.811, 14.2], [2.395, 1.121, 5.831], [9.347, 10.039, 9.156], [3.659, 4.323, 10.108], [0.201, 0.15, 6.915], [9.241, 6.435, 7.164], [7.943, 5.784, 7.855], [0.301, 2.032, 10.342], [3.154, 8.936, 8.763], [10.478, 8.46, 10.921], [3.267, 2.828, 9.559], [5.884, 4.93, 5.263], [5.638, 4.165, 21.721], [5.64, 7.666, 21.714], [8.166, 0.672, 21.915], [7.909, 9.494, 18.251], [8.163, 7.67, 21.912], [4.381, 0.665, 23.298], [3.284, 9.748, 17.554], [9.631, 4.168, 23.31], [2.911, 7.662, 21.905], [8.514, 6.45, 16.195], [10.205, 2.651, 18.569], [0.391, 0.678, 21.717], [6.5, 2.4, 20.102], [1.579, 0.468, 17.83], [4.383, 4.163, 23.304], [10.484, 5.813, 14.806], [0.566, 7.531, 19.527], [5.671, 2.417, 23.678], [6.728, 7.718, 18.022], [0.387, 4.166, 21.727], [9.632, 7.669, 23.299], [5.361, 1.585, 16.575], [5.966, 4.151, 19.26], [3.232, 2.411, 23.733], [1.279, 9.412, 20.032], [1.699, 2.388, 20.141], [0.423, 9.42, 23.661], [6.974, 2.249, 15.462], [1.8, 9.416, 22.194], [0.389, 7.664, 21.716], [2.915, 0.669, 21.908], [3.233, 9.413, 23.719], [4.12, 5.664, 16.203], [0.551, 0.813, 19.478], [0.773, 4.128, 19.502], [1.505, 7.481, 17.787], [8.482, 5.924, 23.732], [9.635, 0.67, 23.301], [5.642, 0.676, 21.719], [1.796, 2.416, 22.207], [6.873, 9.458, 20.045], [5.671, 9.417, 23.666], [1.951, 4.36, 17.923], [7.048, 5.918, 22.203], [8.227, 6.206, 18.324], [8.163, 4.169, 21.924], [5.409, 4.34, 12.081], [3.233, 5.918, 23.729], [5.347, 7.657, 19.539], [7.05, 9.42, 22.202], [2.222, 9.608, 15.81], [9.225, 8.014, 18.836], [5.511, 0.588, 19.637], [4.521, 5.748, 19.236], [4.38, 7.663, 23.293], [1.795, 5.913, 22.206], [8.484, 9.419, 23.73], [3.076, 6.033, 17.786], [0.422, 5.92, 23.678], [7.047, 2.42, 22.209], [7.608, 4.315, 18.035], [4.813, 10.075, 16.177], [4.122, 1.017, 18.235], [9.534, 0.104, 18.325], [1.776, 5.956, 20.096], [6.962, 6.0, 19.992], [6.754, 0.654, 17.975], [5.195, 3.306, 17.664], [8.484, 2.418, 23.737], [5.671, 5.917, 23.67], [0.423, 2.415, 23.68], [2.912, 4.165, 21.921], [1.893, 6.22, 14.663], [4.081, 7.874, 17.849], [10.2, 4.139, 15.782], [9.91, 5.622, 19.187], [8.804, 2.701, 16.81], [1.73, 2.556, 16.402], [8.332, 9.166, 16.247], [4.997, 4.157, 14.649], [4.325, 9.426, 19.694], [3.922, 2.102, 15.235], [10.01, 7.872, 14.788], [0.156, 9.83, 16.341], [6.27, 8.34, 11.987], [5.426, 7.682, 15.844], [3.597, 10.288, 13.998], [8.418, 1.189, 13.503], [9.998, 1.199, 15.494]]}, "structure_after_r2SCAN": {"cell_angstrom": [10.5, 10.5, 29.0], "elements": "Si Si O O O O O Si O O Si O O O Si O O O Si O O Si Si O O O O Si O O O O Si O Si O Si O Si O O O O O Si O Si Si Si O O Si Si O O O O O O Si O O O O O Si O Si Si O Si O O O O Hf O Hf Hf Hf O O O O O O Hf Hf Hf O O O Hf Hf Hf O O O O O Hf O O O O Hf Hf O O Hf O Hf O O O Hf Hf O O O Hf Hf O O Hf O Hf Hf O Hf O Hf O O O O O O O O O O O O O O O O Ho Sr O Sr O O O Ho Sr Sr Sr Sr O", "tags": "00011101010000001100100100011011000111101101111110000000010110110001011022212212211211211212211211212222111122221212121212111122212211111111222211111111111111111", "positions_angstrom": [[7.484, 8.54, 6.227], [7.099, 0.85, 6.216], [1.597, 6.34, 5.884], [4.43, 1.785, 10.109], [4.848, 6.639, 10.657], [8.364, 9.792, 11.627], [4.735, 9.194, 8.893], [1.487, 7.905, 10.986], [6.748, 2.186, 5.349], [0.154, 0.537, 11.038], [2.865, 2.581, 6.352], [6.34, 3.605, 7.46], [8.898, 7.745, 6.274], [1.711, 3.65, 5.915], [1.023, 4.974, 6.526], [5.766, 0.5, 7.115], [3.238, 5.479, 12.49], [8.068, 4.465, 11.954], [5.43, 6.338, 5.99], [4.28, 2.982, 5.712], [5.435, 0.18, 12.042], [6.027, 9.98, 8.366], [9.657, 0.68, 8.046], [10.085, 2.938, 11.468], [5.428, 6.012, 7.606], [2.886, 7.628, 7.841], [1.308, 4.886, 8.128], [4.23, 5.309, 11.192], [1.623, 6.483, 10.226], [9.919, 5.189, 6.334], [6.56, 0.276, 9.648], [10.35, 5.315, 12.792], [6.574, 5.019, 8.242], [10.076, 2.051, 8.84], [5.82, 3.424, 5.919], [1.858, 2.376, 10.248], [5.743, 1.108, 10.797], [4.177, 7.805, 13.473], [2.897, 6.838, 13.368], [6.456, 7.503, 5.561], [6.823, 2.296, 11.225], [9.943, 5.097, 10.116], [7.07, 8.876, 7.775], [1.846, 7.791, 12.527], [6.76, 3.916, 11.195], [6.677, 4.6, 9.761], [9.666, 4.514, 11.604], [8.553, 7.91, 14.752], [9.627, 9.782, 10.686], [3.097, 2.569, 7.951], [2.08, 8.963, 5.755], [1.762, 10.338, 6.586], [2.645, 7.499, 6.237], [8.332, 1.097, 7.235], [2.472, 10.2, 8.029], [7.482, 9.965, 5.415], [10.321, 6.966, 8.285], [2.55, 8.892, 10.255], [4.007, 6.961, 5.547], [0.565, 5.846, 9.212], [7.381, 7.686, 13.706], [2.395, 1.121, 5.831], [9.36, 9.995, 9.088], [3.634, 4.275, 10.053], [0.201, 0.15, 6.915], [9.241, 6.435, 7.164], [7.943, 5.784, 7.855], [0.304, 1.996, 10.339], [3.154, 8.936, 8.763], [10.48, 8.416, 10.831], [3.267, 2.781, 9.551], [5.884, 4.93, 5.263], [5.743, 4.224, 21.126], [5.745, 7.724, 21.119], [8.27, 0.73, 21.32], [7.966, 9.548, 17.694], [8.268, 7.729, 21.317], [4.486, 0.724, 22.703], [3.291, 9.812, 17.098], [9.736, 4.226, 22.715], [3.016, 7.721, 21.31], [8.688, 6.54, 15.718], [10.201, 2.722, 18.16], [0.496, 0.737, 21.121], [6.598, 2.457, 19.494], [1.601, 0.574, 17.277], [4.488, 4.222, 22.708], [10.551, 5.887, 14.677], [0.643, 7.584, 18.945], [5.776, 2.476, 23.083], [6.799, 7.759, 17.502], [0.492, 4.224, 21.132], [9.736, 7.727, 22.704], [5.358, 1.583, 16.059], [6.016, 4.203, 18.674], [3.337, 2.47, 23.137], [1.392, 9.469, 19.407], [1.807, 2.458, 19.544], [0.528, 9.479, 23.066], [7.026, 2.258, 15.029], [1.905, 9.475, 21.598], [0.494, 7.723, 21.121], [3.02, 0.727, 21.312], [3.338, 9.472, 23.124], [4.368, 5.8, 15.712], [0.595, 0.91, 18.933], [0.876, 4.196, 18.93], [1.505, 7.487, 17.18], [8.587, 5.982, 23.136], [9.74, 0.728, 22.706], [5.747, 0.734, 21.124], [1.9, 2.474, 21.611], [6.977, 9.526, 19.477], [5.776, 9.475, 23.07], [1.996, 4.415, 17.301], [7.152, 5.977, 21.608], [8.309, 6.25, 17.818], [8.268, 4.227, 21.329], [5.426, 4.375, 11.975], [3.338, 5.977, 23.134], [5.388, 7.677, 18.985], [7.155, 9.479, 21.607], [2.224, 9.625, 15.351], [9.348, 8.096, 18.154], [5.597, 0.639, 19.078], [4.576, 5.786, 18.652], [4.485, 7.722, 22.698], [1.9, 5.971, 21.611], [8.589, 9.478, 23.135], [3.132, 6.09, 17.165], [0.527, 5.979, 23.082], [7.152, 2.478, 21.613], [7.654, 4.391, 17.437], [4.793, 10.117, 15.698], [4.16, 1.089, 17.738], [9.549, 0.217, 17.784], [1.882, 6.019, 19.489], [7.024, 6.042, 19.426], [6.804, 0.688, 17.399], [5.242, 3.362, 17.083], [8.588, 2.477, 23.142], [5.776, 5.976, 23.075], [0.528, 2.474, 23.085], [3.017, 4.223, 21.326], [2.004, 6.255, 14.617], [4.08, 7.931, 17.34], [10.171, 4.162, 15.491], [9.97, 5.694, 18.715], [8.827, 2.642, 16.436], [1.744, 2.594, 15.771], [8.288, 9.265, 15.642], [5.348, 4.182, 14.47], [4.424, 9.476, 19.151], [3.97, 2.139, 14.712], [10.122, 8.004, 14.354], [0.189, 9.862, 15.878], [6.22, 8.31, 11.687], [5.559, 7.839, 15.384], [3.512, 10.33, 13.549], [8.359, 1.085, 13.296], [10.051, 1.243, 15.075]]}, "notes_on_the_results": {"known_limit": "Where our DFT code holds a lanthanide's 4f shell in the core, it uses pslibrary's PAW files with an added f projector. That projector was set by agreement with VASP, so a repeat in VASP isn't wholly independent. "}, "run_times": ["melt and quench of 2 cells with the learned potential PET-MAD, 64 runs (161 atoms): 2,515 to 6,656 s each on 4 vCPUs (AMD EPYC, Intel Xeon).", "r²SCAN relaxation in our DFT code, 128 runs (161 atoms): 128 to 1,848 s each on 16 vCPUs (AMD EPYC, Intel Xeon).", "HSE06 single point in our DFT code, 4 runs (161 atoms): 502 to 836 s each on 16 vCPUs (AMD EPYC, Intel Xeon)."]}